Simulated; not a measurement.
{"property": "XPS core-level shifts at a defect", "host": "4H-SiC", "formula": "SiC", "space_group": "P6_3mc", "defect": "Ga on a site of Si next to Ti on a site of Si", "symbol": "Ga_Si–Ti_Si(-1)", "charge": -1, "series": ["Core-level shifts of Ga in 4H-SiC", "Core-level shifts of Ti in 4H-SiC", "Core-level shifts of the host's atoms around a guest on a site of Si next to Ti on a site of Si in 4H-SiC"], "method": "Every value is calculated by DFT, and not measured, in the plane-wave PAW program VASP 6.6.1. The cell has 160 sites, on a lattice from r²SCAN in our DFT code, with one mean-value k-point, a cutoff of 410 eV, a finer grid for the density than usual and the PAW files C, Ga_d_GW, Si_GW and Ti_sv. The start is the lowest state of this charge in an earlier search of many sites, shapes and spins, in r²SCAN and HSE06. Its relaxation is in the meta-GGA r²SCAN, as a closed shell. That state's bonds, charges and core levels are used to choose at most three atoms, within 5.5 Å of the defect. On that structure, r²SCAN, the screened hybrid HSE06 and the GGA PBEsol give each one's binding energy as the difference of two total energies (ΔSCF), without and with a whole core hole. Its electron leaves the cell, the valence electrons relax, and the atoms and the other core electrons are held. The hole has no spin, and there is no spin–orbit coupling. Such an energy holds a constant of the PAW file, so only its shift is given, from a reference in the same supercell. Our own code aligns each cell with the perfect one by its far atoms' core levels, and takes out the potential of a charged defect's images, as Kumagai and Oba's point charges (Phys. Rev. B 89, 195205) in the crystal's calculated static permittivity. Bader charges are from critic2, with the smooth valence density summed in the whole density's basins, so they can differ from all-electron ones. The warm-ups start from neutral atoms' density, which in a charged cell draws a harmless warning from VASP's mixer (BRMIX).", "definitions": "A positive shift is to a higher binding energy. It's that between two peaks of one sample, with one Fermi level, in the limit of few defects. A defect that moves the Fermi level also moves all the peaks together, which isn't counted. A charged defect's own potential is counted, with no screening by free carriers or by a nearby defect of the other sign. The initial-state part is from the Kohn–Sham core level in the ground state, and the screening part is the rest, which is negative where the electrons screen the hole better than at the reference. The final state is the one that an SCF with a closed shell reached, and there are no satellites, widths or intensities. Few atoms lie beside a dilute defect, so a shift doesn't show that its peak could be seen. A small v is a vacancy.", "lab_check": "This method missed its lab check, whose mark was a mean miss of 25%. On 36 shifts of a host's atom with one or two known bonds changed, r²SCAN's mean miss was 0.63 eV, or 56% of the measured shifts' mean size (59% in HSE06 and 52% in PBEsol). Of the 34 that were measured at 0.3 eV or more, it gave 33 the right sign and 1 almost no shift, but it gave the smaller shift of Si–H in silicon the wrong sign. All are lines of O, C, Si, Ge or As, so no metal's line was checked, and none was measured at a lone defect in a bulk crystal. They are of the same bond at a surface, at an interface or in a film, where its strain, screening and charge differ. Our shift was too large in 13 of the 14 where our defect was charged (mostly O–H), and too small in 15 of the 22 where it was neutral. On 6 shifts between two forms of a guest, mostly in heavily doped or implanted samples, r²SCAN's mean miss was 2.55 eV (89%), with every sign right. Most of that miss is from two shifts in SiO₂ between forms of opposite charge, which it made about 2.5 times too large.", "known_error": "In our tests in r²SCAN, a cell about twice as large moved 35 shifts at 16 charged defects by a mean 0.02 eV (1.5% of their mean size) and at most 0.08, and 12 shifts at 6 neutral ones by a mean 0.04 eV (6%) and at most 0.15, at a deep defect in silicon. A cutoff of 600 eV with harder PAW files for the light elements moved 20 shifts by a mean 0.01 eV (0.7%). Like atoms' core levels in the perfect cells differ by up to 0.04 eV, and mostly by under 0.01, so a shift of under 0.1 eV means little. Searching 61 defects again, with three times the random moves, found a lower state at 7 of their 183 stable charges (4%).", "lines": [{"line": "Ga 2p", "atom": "Ga1", "which": "the defect's own Ga", "neighbours_in_r²SCAN": "4 C at 2.00 to 2.01 Å", "Bader_charge_in_r²SCAN_e": 1.24, "against": "the line of Ga_Si(-1) in the same crystal", "shift_eV": {"r²SCAN": 0.09, "HSE06": 0.09, "PBEsol": 0.09}, "agreement_between_methods": "The three methods agree that it's within 0.1 eV of zero. They span 0.00 eV.", "parts_in_r²SCAN_eV": {"initial_state": 0.12, "screening": -0.03}, "alignment_and_images_included_in_r²SCAN_eV": 0.03, "reference_sites_in_r²SCAN": [{"neighbours": "4 C at 2.00 to 2.01 Å", "Bader_charge_e": 1.25}]}, {"line": "Ti 2p", "atom": "Ti2", "which": "the defect's own Ti", "neighbours_in_r²SCAN": "4 C at 1.97 to 2.02 Å", "Bader_charge_in_r²SCAN_e": 1.78, "against": "the line of Ti_Si(0) in the same crystal", "shift_eV": {"r²SCAN": -0.56, "HSE06": -0.55, "PBEsol": -0.54}, "agreement_between_methods": "The three methods agree on the sign. They span 0.02 eV, or 4% of their mean size.", "parts_in_r²SCAN_eV": {"initial_state": -0.55, "screening": -0.01}, "alignment_and_images_included_in_r²SCAN_eV": -0.34, "reference_sites_in_r²SCAN": [{"neighbours": "4 C at 2.00 to 2.02 Å", "Bader_charge_e": 1.79}]}, {"line": "C 1s", "atom": "C3", "which": "the C whose bonds the defect changes most, or one of several such, which is on or near a site of its own, 2.0 Å from the nearest part of the defect", "neighbours_in_r²SCAN": "2 Si at 1.83 Å, 1 Ti at 1.97 Å and 1 Ga at 2.01 Å", "Bader_charge_in_r²SCAN_e": -2.28, "against": "the line of C on the same kind of site in the perfect crystal", "shift_eV": {"r²SCAN": -1.26, "HSE06": -1.26, "PBEsol": -1.17}, "shift_from_the_mean_line_of_all_its_sites_eV": {"r²SCAN": -1.23, "HSE06": -1.23, "PBEsol": -1.15}, "agreement_between_methods": "The three methods agree on the sign. They span 0.09 eV, or 7% of their mean size.", "parts_in_r²SCAN_eV": {"initial_state": -1.01, "screening": -0.25}, "alignment_and_images_included_in_r²SCAN_eV": -0.32, "reference_sites_in_r²SCAN": [{"share": 0.5, "neighbours": "4 Si at 1.88 to 1.90 Å", "Bader_charge_e": -2.77, "shift_from_the_mean_eV": -0.03}, {"is_this_atom's": true, "share": 0.5, "neighbours": "4 Si at 1.89 Å", "Bader_charge_e": -2.77, "shift_from_the_mean_eV": 0.03}]}], "structure_in_r²SCAN": {"shape": "One Ga lies on a 4-fold site of Si, with 4 C at 2.00 to 2.01 Å. One Ti lies on a 4-fold site of Si, with 4 C at 1.97 to 2.02 Å. Those two atoms are 3.11 Å apart. The site of Si that holds Ga is of kind 2 of 2, which has 4 C at 1.89 to 1.90 Å in the perfect crystal. The site of Si that holds Ti is of kind 1 of 2, which has 4 C at 1.88 to 1.89 Å in the perfect crystal.", "largest_force_eV_per_Å": 0.02, "triplet_above_the_closed_shell_at_this_structure_and_k_point_eV": 2.91, "nearest_and_most_shifted_atoms": {"columns": "atom, x, y and z (Å from the defect's middle), Bader charge (e), and initial-state shift (eV; C 1s, Ga 2p, Si 2p and Ti 2p) from its own site in the perfect crystal, or for one of the defect's own atoms from its reference", "rows": ["Ga1 0.770 0.444 1.279 +1.24 +0.12", "Ti2 -0.770 -0.444 -1.279 +1.78 -0.55", "C3 -0.889 -0.515 0.687 -2.28 -1.01", "C4 2.396 -0.501 0.614 -2.56 -0.83", "C5 0.763 2.325 0.615 -2.56 -0.83", "C6 0.760 0.437 3.288 -2.55 -0.77", "C7 0.884 -1.404 -1.900 -2.56 -0.74", "C8 -0.776 1.469 -1.900 -2.56 -0.74", "C9 -2.433 -1.403 -1.901 -2.57 -0.69", "Si10 -0.776 1.358 -3.758 +2.77 -0.27", "Si11 0.787 -1.350 -3.759 +2.77 -0.26", "Si12 -2.339 -1.350 -3.760 +2.77 -0.26", "Si13 2.292 3.117 1.276 +2.77 -0.47", "Si14 3.847 0.425 1.276 +2.77 -0.47", "C15 -0.776 -0.447 -4.356 -2.76 -0.09", "Si16 2.315 -2.221 1.276 +2.77 -0.49", "Si17 0.774 2.262 -1.232 +2.79 -0.50"]}, "references": {"Ga_Si(-1)": "One Ga lies on a 4-fold site of Si, with 4 C at 2.00 to 2.01 Å. The site of Si that holds Ga is of kind 2 of 2, which has 4 C at 1.89 to 1.90 Å in the perfect crystal.", "Ti_Si(0)": "One Ti lies on a 4-fold site of Si, with 4 C at 2.00 to 2.02 Å. The site of Si that holds Ti is of kind 1 of 2, which has 4 C at 1.88 to 1.89 Å in the perfect crystal."}, "primitive_cell_Å": ["3.0779 0.0000 0.0000", "-1.5390 2.6655 0.0000", "0.0000 0.0000 10.0772"], "supercell_matrix": [[0, 4, 0], [2, -1, -1], [-5, -2, 0]], "nearest_image_Å": 12.3}, "run_times": ["r²SCAN relaxation in VASP, with core levels and a triplet's single point, 3 runs (160 atoms): 367 to 561 s each on 16 vCPUs (AMD EPYC, Intel Xeon).", "r²SCAN relaxation of the perfect cell in VASP, with core levels (160 atoms): 178 s on 16 vCPUs (AMD EPYC).", "r²SCAN single point in VASP, and its Bader charges in critic2, 4 runs (160 atoms): 277 to 489 s each on 16 vCPUs (AMD EPYC).", "r²SCAN single points without a core hole and with each, in VASP, from a semilocal warm-up, 4 runs (160 atoms): 264 to 902 s each on 16 vCPUs (AMD EPYC, Intel Xeon).", "HSE06 single point without a core hole, in VASP, from a semilocal warm-up, 4 runs (160 atoms): 517 to 788 s each on 16 vCPUs (AMD EPYC, Intel Xeon).", "HSE06 single point with a core hole, in VASP, from a semilocal warm-up, 7 runs (160 atoms): 405 to 1,055 s each on 16 vCPUs (AMD EPYC, Intel Xeon).", "PBEsol single points without a core hole and with each, in VASP, from a semilocal warm-up, 4 runs (160 atoms): 139 to 301 s each on 16 vCPUs (AMD EPYC, Intel Xeon).", "PBEsol single point without a core hole, in VASP, from a semilocal warm-up (160 atoms): 79 s on 16 vCPUs (AMD EPYC)."]}